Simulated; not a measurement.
{"formula": "Sc3CuAu2Zn3", "space_group": "P-62m", "property": "Bader charges", "method": {"name": "r²SCAN, with Bader's analysis of the density", "program": "our DFT code", "known_error": "In our tests on over 100 crystals, our DFT code's and VASP's mean charges of an element differed by 0.01 e in the median, and by about 0.3 e at most, in perchlorates, where our DFT code's match a calculation with all the electrons."}, "notes": ["A Bader charge is not an oxidation state: in a salt it's usually smaller, and in an alloy it also counts how the atoms share the space.", "Our own script averages the atoms' charges, and gives any maximum of the density on a bond between two like atoms of a non-metal or metalloid to those atoms.", "Electrons between the atoms, as in an electride, count as an atom's unless the density has a maximum there.", "The values leave out spin–orbit coupling."], "values": {"mean_charges_e": {"Sc": 1.63, "Cu": -0.8, "Au": -1.75, "Zn": -0.2}, "mean_basin_volumes_Å3": {"Sc": 11.2, "Cu": 17.0, "Au": 27.4, "Zn": 17.1}}, "structure": {"cell": {"a": 7.077, "c": 3.611}, "sites": [["Sc", "3f", 0.4012, 0, 0], ["Cu", "1a", 0, 0, 0], ["Au", "2d", "1/3", "2/3", 0.5], ["Zn", "3g", 0.7572, 0, 0.5]], "relaxed_in": "r²SCAN", "starting_structure": "a calculated one from the Open Quantum Materials Database"}, "ground_state": {"method": "r²SCAN", "program": "our DFT code", "energy_above_hull_meV_per_atom": 0, "magnetic_order": "none"}, "run_times": {"this_property": ["Our DFT code, r²SCAN single point with Bader charges (9 atoms, 686 k-points): 35 s on 4 vCPUs (AMD EPYC)."]}}